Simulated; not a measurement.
{"property": "binding energies and charge levels of a defect pair", "host": "litharge-type SnO", "formula": "SnO", "space_group": "P4/nmm", "defect": "N on a site of O next to Na on a site of Sn", "symbol": "N_O–Na_Sn", "method": "The defects' values and the gaps are calculated by DFT, and not measured. The main ones are the hybrid HSE06's, with r²SCAN's beside them where those were obtained. The program is the DFT code, a plane-wave PAW code, at 420 eV, with one mean-value k-point in each supercell. In every functional the cell is held at r²SCAN's lattice, and the host's sites and the distances between them are r²SCAN's. At each charge r²SCAN relaxed many starts in the small cell (sites, bonds made or broken, spins and random moves), and the best of those in the main cell. HSE06 then relaxed the best few at the charges that might be stable, with further starts where a carrier might settle on one atom. Charged cells have Kumagai and Oba's correction (Phys. Rev. B 89, 195205), by our own code, with the static permittivity. Band edges are the perfect crystal's in the same functional, a hybrid's from a coarse mesh plus r²SCAN's change to a fine one, and they aren't shifted to the measured gap. As a check of the size, r²SCAN's lowest structures were relaxed again in the large cell. There is no spin–orbit coupling, dispersion term or vibrational energy. Each run's spin is collinear and fixed. Open shells with no net spin were tried only on dangling bonds in a covalent crystal, or where some moments had turned over by themselves. Holes on separate anions were mostly tried only with parallel spins, so their net spin is undecided.", "known_error": "Against 60 measured levels of pairs, most of them in Si and none a deep one in an oxide, this method's HSE06 missed by 0.09 eV on average and by at most 0.42, so close levels or spins may be in the wrong order, and 14 of the 60 came out metastable or at or beyond a band's edge. Against 18 measured binding energies HSE06 missed by 0.21 eV on average and by at most 0.74, nearly always binding too strongly. Other functionals' values weren't checked against measurements. Levels in wide-gap oxides and nitrides are probably less sure, since they move with the share of exact exchange. The large cell moved about 95% of r²SCAN's levels and bindings by 0.09 eV or less, though it tends to move a layered host's further. Searching 61 defects again, with three times the random moves, found a lower state in HSE06 for 5 of them, by 0.2 to 0.5 eV, and at 7 of 183 stable charges.", "definitions": "The two parts are nearest neighbours of their kinds of site, and an interstitial lies beside its partner or on an atom beside it. A binding energy is the separate parts' energy less the pair's, so it's positive where they attract. At a fixed charge the parts share it in the cheapest way that their counted states allow, which may leave a hole (h⁺) or an electron (e⁻) to the crystal. At a given Fermi level each has its own stable charge, and electrons come and go at that level. A neutral defect is the lowest of its neutral state and its charged ones with their carriers given to the crystal, at the band's edge or self-trapped. Each charge has the lowest sites, shape and spin that were found for it, so a level may join states on unlike sites. Levels are thermodynamic. Stable charges, structures and unlabelled values are HSE06's. A level at or just beyond an edge is of a localised state, and may lie inside the real gap, above all where HSE06's is too narrow. Another functional's values are for the same charges, from its own valence band, and may lie outside its own gap. They're left out where no such state was obtained in it, or its lowest isn't counted. A state isn't counted if a carrier has over 30% of its weight spread on the far half of the atoms, so shallow, hydrogen-like levels are missing, and such a donor or acceptor shows as charged across the gap. Nor is one in which the host breaks down at an extreme charge, by joining its anions with more holes than the parts bring or by further atoms leaving their sites, though most that have a milder charge's shape do count, as do most pairs with v_O at +2. Such states weren't searched in full. A state's energy is its cell's less the perfect cell's, with its electrons exchanged at the valence band's top and no reservoir for its atoms. Its nearest atoms are in Å from its middle. An atom's moment is the spin in its share of the cell, which can be a neighbour's dangling bond's. A small v is a vacancy.", "notes_with_values_in_HSE06_unless_they_name_another_method": [], "band_gap_eV": {"HSE06": 0.61, "r2SCAN": 0.37}, "binding_energies": {"at_fixed_charge": [{"reaction": "N_O(-1) + Na_Sn(-1) → N_O–Na_Sn(-2)", "binding_eV": {"HSE06": -0.77, "r2SCAN": -0.77, "r2SCAN_in_the_large_cell": -0.73}}], "by_fermi_level_in_HSE06": [{"fermi_level": "the valence band's top", "reaction": "N_O(-1) + Na_Sn(-1) → N_O–Na_Sn(-2)", "binding_eV": {"HSE06": -0.77}}, {"fermi_level": "mid-gap", "reaction": "N_O(-1) + Na_Sn(-1) → N_O–Na_Sn(-2)", "binding_eV": {"HSE06": -0.77}}, {"fermi_level": "the conduction band's bottom", "reaction": "N_O(-1) + Na_Sn(-1) → N_O–Na_Sn(-2)", "binding_eV": {"HSE06": -0.77}}], "between_neutral_defects_in_HSE06": {"binding_eV": {"HSE06": -0.77}, "with_their_carriers_in_the_crystal": ["N_O–Na_Sn(-2)", "N_O(-1)", "Na_Sn(-1)"]}, "further_apart_in_r2SCAN": {"charge": -2, "about": "Some pairings beyond nearest neighbours, on the nearest pair's kinds of site, each relaxed once at its spin, with no search. A negative energy means that it's bound more strongly.", "pairings": [{"sites_apart_Å": 4.24, "energy_above_the_nearest_pair_eV": {"r2SCAN": -0.62}}, {"sites_apart_Å": 4.41, "energy_above_the_nearest_pair_eV": {"r2SCAN": -0.46}}, {"sites_apart_Å": 4.41, "energy_above_the_nearest_pair_eV": {"r2SCAN": -0.45}}, {"sites_apart_Å": 4.41, "energy_above_the_nearest_pair_eV": {"r2SCAN": -0.44}}]}}, "stable_charges_in_HSE06": [-2], "charge_transition_levels": [], "parts_alone": {"N_O": {"stable_charges_in_HSE06": [-1], "charge_transition_levels": []}, "Na_Sn": {"stable_charges_in_HSE06": [-1], "charge_transition_levels": []}}, "states": [{"method": "HSE06", "charge": -2, "stable_for_fermi_levels_eV": [0.0, 0.61], "net_spin_μB": 0, "structure": "One N lies on a 4-fold site of O, with 3 Sn at 2.07 to 2.09 Å and 1 Na at 2.35 Å. One Na lies on a 4-fold site of Sn, with 3 O at 2.32 to 2.33 Å and 1 N at 2.35 Å. Those two atoms are 2.35 Å apart.", "energy_eV": {"HSE06": 4726.006}, "of_which_Kumagai_Oba_correction_eV": 0.585, "nearest_atoms": ["N 1.05 -0.01 0.52", "Na -1.05 0.01 -0.52", "Sn 2.75 -0.02 -0.65", "Sn 0.85 -1.81 1.57", "Sn 0.87 1.79 1.57", "O -1.09 -2.04 0.57", "O -3.12 0.02 0.55", "O -1.08 2.06 0.59", "O 2.94 1.98 0.41", "O 2.92 -2.04 0.43"]}], "search": {"charges_tried": [-4, -3, -2, -1, 0], "r2SCAN_relaxations_in_the_small_cell": 236, "r2SCAN_relaxations_in_the_main_cell": 9, "HSE06_relaxations": 1}, "host_crystal": {"lattice": "relaxed in r²SCAN", "primitive_cell_Å": ["3.8076 0.0000 0.0000", "0.0000 3.8076 0.0000", "0.0000 0.0000 4.9395"], "atoms_Å": ["Sn 0.9519 0.9519 1.1471", "Sn 2.8557 2.8557 3.7924", "O 2.8557 0.9519 0.0000", "O 0.9519 2.8557 0.0000"], "static_permittivity_in_r2SCAN_xx_yy_zz": [20.8, 20.8, 11.6], "supercells": {"small": {"atoms": 72, "nearest_image_Å": 11.3}, "main": {"atoms": 120, "nearest_image_Å": 13, "matrix": [[-1, -2, 2], [2, 1, 2], [-2, 3, 0]], "k_point": [0.23, -0.23, -0.25]}, "large": {"atoms": 240, "nearest_image_Å": 17}}}, "run_times": ["search of many r²SCAN relaxations, four at a time, in the small cell, 7 runs (72 atoms): 711 to 1,963 s each on 16 vCPUs (AMD EPYC).", "r²SCAN relaxation, in the main cell, 15 runs: 53 to 189 s each on 8 vCPUs (AMD EPYC).", "HSE06 band edges, in the primitive cell (4 atoms): 7 s on 32 vCPUs (AMD EPYC).", "r²SCAN band edges, in the primitive cell, 2 runs (4 atoms): 6 to 8 s each on 32 vCPUs (AMD EPYC).", "HSE06 relaxation, in the main cell, 2 runs: 6 to 7 s each on one H100.", "r²SCAN relaxation, in the large cell, 2 runs: 5 to 6 s each on one H100."]}